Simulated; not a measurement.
{"formula": "Rb3Sr2PuO6", "space_group": "C2/m", "property": "refractive index and optical absorption", "method": {"name": "r²SCAN by independent particles, moved to HSE06's gap, without excitons, local fields, phonons or spin–orbit coupling", "program": "dft", "known_error": "We have no test on magnets, and in our tests on 54 other crystals with direct gaps over 1.2 eV, it missed the refractive index measured below the gap by 3% on average."}, "notes": ["Spin–orbit coupling, which is left out, splits a partly filled f shell, and may change the gap and this spectrum markedly.", "The onsets share the error of HSE06's gap. We have no test on such magnets, and in our tests on four magnetic dioxides of actinides HSE06 missed the measured gap by 0.3 eV on average.", "The remaining notes are on the crystal's structure and ground state.", "A partly filled 5f shell has several states in r²SCAN, and a calculation can end in one that is up to 0.1 eV per atom above the lowest, with another gap and another ranking of the magnetic orders.", "r²SCAN puts the filled 5f levels of plutonium too high and the empty ones too low, so the real gap may be much wider than r²SCAN's, as it was by 1.5 to 2 eV in our tests of three dioxides.", "r²SCAN can choose the wrong magnetic order, or give one to a crystal that really has none."], "caution": "Some of these results are doubtful; see the notes after them.", "structure": {"cell": {"a": 6.308, "b": 10.909, "c": 6.812, "beta": 107.96}, "sites": [["Rb", "2a", 0, 0, 0], ["Rb", "4g", 0, 0.3309, 0], ["Sr", "4h", 0, 0.1665, 0.5], ["Pu", "2d", 0, 0.5, 0.5], ["O", "4i", 0.272, 0, 0.684], ["O", "8j", 0.2057, 0.3552, 0.6823]], "relaxed_in": "r²SCAN", "starting_structure": "a calculated one from the Alexandria database"}, "values": {"refractive_index_at_long_wavelengths": 1.81, "electronic_permittivity": 3.28, "refractive_index_at_589_nm": 1.84, "refractive_index_at_589_nm_by_polarisation": {"perpendicular to the ab plane": 1.81, "along a": 1.86, "along b": 1.86}, "birefringence_at_long_wavelengths": 0.042, "birefringence_at_589_nm": 0.047, "abbe_number": 35, "onset_of_direct_absorption_at_1_per_μm_eV": 3.87, "onset_above_band_gap_eV": 0.77, "onset_of_direct_absorption_at_10_per_μm_eV": 5.18, "direct_absorption_at_589_nm_per_μm": 0, "efficiency_of_an_ideal_solar_cell_0.5_μm_thick_by_direct_absorption_percent": 0.3}, "ground_state": {"method": "r²SCAN", "program": "dft", "energy_above_hull_meV_per_atom": 0, "magnetic_order": "antiferromagnetic"}, "notes_on_the_results": {"notes": ["Every transition is moved up by 1.78 eV, which makes the least direct gap 3.15 eV, as in HSE06. The band gap in HSE06 is 3.10 eV, and without phonons nothing is absorbed between the two.", "The transition across r²SCAN's least direct gap is forbidden or nearly so: its Kane energy 2|p|²/m is under 0.01 eV. No transition at that point up to 3.0 eV higher has a mean Kane energy of 1 eV.", "Direct absorption that is under 1 per μm, but can still matter in a thick piece, begins at the least direct gap of 3.15 eV.", "Some polarisation reaches 1 per μm at 3.83 eV, but from 4.35 to 4.54 eV none does, and only at 4.65 eV do they all. The first polarisation lies at 25° from b and the last at 29° from b, 45° apart. In between, the strongest absorption falls back to 0.03 per μm, at 4.22 eV.", "Up to 10 eV, the mean ε₂, smoothed by 0.1 eV, has peaks of 0.91 at 5.3 eV, 4.5 at 6.7 eV and 3.1 at 7.7 eV.", "Sunlight (AM1.5G) offers 1.3 mA/cm² above the band gap of 3.10 eV, of which a film 500 nm thick on a mirror, with no reflection at its front, absorbs 0.1. With only the radiative loss of a perfect absorber with that gap, a film's efficiency would be 0.3%. That is as uncertain as the absorption near the edge.", "The shift exceeds the gap that it corrects, so the strength of the absorption near the edge is uncertain. Where that absorption is strong, the index is uncertain too, even at long wavelengths. In a magnet one shift for all transitions is crude, and those within an ion's own shell, which colour many such crystals, are missing. With Pu, spin–orbit coupling could lower the edge by anything from almost nothing to about 1.2 eV, and no value from this spectrum is corrected for that. If p, d or f levels of Pu form a band edge, spin–orbit coupling mixes them, which can brighten a weak or forbidden transition, though not one that parity forbids, and can shrink the spread between polarisations. r²SCAN misplaces the f levels of Pu, so the transitions from or to them are unreliable.", "A weaker band lies below the main absorption, and the onset at 1 per μm may be either's.", "The remaining notes are on the crystal's structure and ground state.", "The ground state's moments on plutonium are the spins alone, without the orbital moments that spin–orbit coupling brings. The real moments on plutonium, and their order, may be quite different, or they may vanish."]}, "run_times": {"this_property": ["HSE06 single point with band energies, 2 runs (24 atoms, 18 k-points, bands at 7 k-points, spin-polarised): 43 to 48 min each on 16 vCPUs (AMD EPYC).", "PBEsol+U single point, 2 runs (24 atoms, 8 k-points, spin-polarised): 23 to 53 s each on 4 vCPUs.", "PBEsol+U single point (24 atoms, 8 k-points, spin-polarised): 53 s on 16 vCPUs (AMD EPYC).", "PBEsol+U search for the lowest filling of the orbitals (24 atoms, 8 k-points, spin-polarised, light settings): 6.6 min on 4 vCPUs (Intel Xeon).", "r²SCAN single point with independent-particle optics, 2 runs (24 atoms, 90 k-points, spin-polarised): 7.3 min (1 k-point for the optics, 77 empty bands) and 20 min (132 empty bands, k·p interpolation between the k-points) on 32 vCPUs (AMD EPYC).", "Together these used 40 vCPU-hours."]}}